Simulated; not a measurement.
{"formula": "PdCu", "space_group": "Pm-3m", "property": "surface energy and work function", "of": {"face": "(1 1 1)", "terminations": ["Pd, with Cu at 0.86 Å beneath it as cut", "Cu, with Pd at 0.86 Å beneath it as cut"]}, "method": {"name": "r²SCAN on a slab", "program": "dft", "known_error": "In our r²SCAN tests, work functions were 0.2 eV too low on average and up to 0.7 (37 faces of 16 crystals), and five elements' mean surface energies within 21% of measurement; compounds' are untested."}, "notes": ["The surface stress is rough: in our test on one face of a metal, it went from 0.8 to 1.9 N/m with the mesh and the thickness.", "The cut breaks 39.0 Pd–Cu (2.58 Å), 19.5 Cu–Cu (2.98 Å) and 19.5 Pd–Pd (2.98 Å) bonds per nm², for the two new faces together.", "The slab's two sides differ, so its energy and stress are their means, and any pair of numbers is in the order of the terminations.", "The slab is bare and stoichiometric. A learned potential (PET-OMat) chose its cut and starting positions, from which r²SCAN relaxed it, with its middle held. A reconstruction may have been missed, and no other thickness was tried."], "caution": "The crystal's structure or ground state is in some doubt; see the notes after the results.", "values": {"mean_surface_energy_J_per_m2": 1.91, "work_function_eV": [4.63, 4.6], "mean_tensile_surface_stress_averaged_over_directions_N_per_m": 1.2, "outer_atoms_move_out_from_slab_middle_A": [{"Pd": -0.13}, {"Cu": -0.17}]}, "structure": {"cell": {"a": 2.98}, "sites": [["Pd", "1a", 0, 0, 0], ["Cu", "1b", 0.5, 0.5, 0.5]], "relaxed_in": "r²SCAN", "starting_structure": "a measured one from the Crystallography Open Database", "slab": {"atoms": 18, "thickness_A": 15.5, "surface_cell": {"a": 4.21, "b": 4.21, "gamma": 60.0}}}, "ground_state": {"method": "r²SCAN", "program": "dft", "energy_above_hull_meV_per_atom": 0, "magnetic_order": "none"}, "notes_on_the_results": {"notes": ["Another cut of this face gives 1.9 J/m².", "The remaining notes are on the crystal's structure and ground state.", "Learned potentials relaxed some other structures of this formula and put them higher, and DFT didn't calculate them, so one may still be lower."]}, "run_times": {"this_property": ["The learned potential PET-OMat, first guess at the structure, which DFT may not use (2 atoms): 7 s on 4 vCPUs (AMD EPYC).", "The learned potential PET-OMat, screening and relaxations of candidate slabs, 3 runs (at most 112 atoms): from 19 s (1 face) to 47 s (7 faces) on 16 vCPUs (AMD EPYC), summing to 90 s.", "r²SCAN relaxation in a fixed cell, 4 runs (cell with vacuum): from 35 s (10 atoms, 169 k-points, 3 steps) to 4.1 min (36 atoms, 45 k-points, 4 steps) on 16 vCPUs, summing to 6.6 min.", "r²SCAN single point, 3 runs (cell with vacuum): from 30 s (18 atoms, 169 k-points) to 3.8 min (36 atoms, 104 k-points) on 16 vCPUs, summing to 5.0 min.", "r²SCAN single point, 5 runs: from 7 s (2 atoms, 7,942 k-points) to 2.4 min (4 atoms, 3,952 k-points) on 4 vCPUs, summing to 4.2 min.", "Together these used 3.8 vCPU-hours.", "These runs were for 4 cuts of its faces together."]}}